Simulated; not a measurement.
{"formula": "K3Ce2HgS6", "space_group": "C2/m", "property": "magnetic ground state among collinear orders", "method": {"name": "r²SCAN+rVV10", "program": "dft", "known_error": "On compounds of Ce, Yb and the actinides in our tests, it told rightly whether a magnet has a net moment or is an antiferromagnet in 29 of 41, and gave moments to 30 of 43 that have no magnetic order. Its competing phases and elements may have used any of our builds. Put on one zero, their energies agreed within 0.13 meV per atom in nine of ten, but about one magnetic run in fifty ended in another state."}, "notes": ["The moments are spins alone, and a site's is that within a sphere whose radius is about 0.4 of its atom's shortest bond.", "The values with spin–orbit coupling rest on a further run, with no atom moved and the spins started along c. All the others leave it out.", "r²SCAN leaves the 4f electron of trivalent Ce at the Fermi level, which can make an insulator a metal. A partly filled 4f shell has several states in r²SCAN, and a calculation can end in one that is up to 0.1 eV per atom above the lowest.", "r²SCAN+rVV10 can give a metal moments that are too large, or that the real one lacks, and can choose the wrong order.", "The moment on Ce is the spin alone, without the orbital moment, which opposes the spin and is usually larger."], "caution": "Some of these results are doubtful; see the notes after them.", "structure": {"cell": {"a": 6.973, "b": 12.666, "c": 7.568, "beta": 106.57}, "sites": [["K", "2a", 0, 0, 0], ["K", "4g", 0, 0.3426, 0], ["Ce", "4h", 0, 0.1704, 0.5], ["Hg", "2d", 0, 0.5, 0.5], ["S", "4i", 0.2505, 0, 0.689], ["S", "8j", 0.2505, 0.1801, 0.2812]], "relaxed_in": "r²SCAN+rVV10", "starting_structure": "a calculated one from the Alexandria database"}, "values": {"magnetic_order": "antiferromagnetic", "kind_of_order_is_decided_in_this_method": false, "net_moment_μB_per_formula_unit": 0.0, "site_moments_μB": {"Ce": [0.56, -0.56]}, "with_spin_orbit": {"sizes_of_spin_moments_μB": {"Ce": 0.54}}, "without_it_on_the_same_k_points": {"sizes_of_spin_moments_μB": {"Ce": 0.56}}, "list_of_orders": [{"order": "the ground state's order (spins opposed in half of the Ce–Ce pairs at 4.03 Å, none at 4.32 Å and none at 7.57 Å)", "energy_meV_per_magnetic_atom": -65}, {"order": "spins opposed in half of the Ce–Ce pairs at 4.03 Å, none at 4.32 Å and all at 7.57 Å", "energy_meV_per_magnetic_atom": -65}, {"order": "spins opposed in half of the Ce–Ce pairs at 4.03 Å, all at 4.32 Å and none at 7.57 Å", "energy_meV_per_magnetic_atom": -64}, {"order": "spins opposed in half of the Ce–Ce pairs at 4.03 Å, all at 4.32 Å and all at 7.57 Å", "energy_meV_per_magnetic_atom": -64}, {"order": "spins opposed in all of the Ce–Ce pairs at 4.03 Å, none at 4.32 Å and all at 7.57 Å", "energy_meV_per_magnetic_atom": -64}, {"order": "parallel spins", "energy_meV_per_magnetic_atom": 0}]}, "ground_state": {"method": "r²SCAN+rVV10", "program": "dft", "energy_above_hull_meV_per_atom": 40}, "notes_on_the_results": {"notes": ["By their coarse meshes of k-points, the list's energies can be several meV off.", "The magnetic order is undecided, since the states that were compared may fill their orbitals differently. The values are for the one that ends lowest. Spins are opposed in half of the Ce–Ce pairs at 4.03 Å and in none at 4.32 Å. The spins form (110) layers 2.0 to 3.9 Å apart, two up and two down.", "This is the lowest state found from 13 collinear starts. The list's distances and energies, per Ce, are from rougher runs with fewer k-points, on the structure relaxed from parallel spins. With the full k-points, and relaxed only where that promised a gain, this state lies 65 meV per Ce below parallel spins. Relaxing this order promised next to no gain, so its structure is the one to which the parallel start relaxed. The list leaves out further states, from −64 up.", "In our runs on such 4f spins, the parallel order and the best opposed one mostly lie within a few meV, so a difference this large probably comes from another filling of the 4f orbitals. So the order is in doubt.", "The ground state's Fermi level lies less than 0.1 eV above a gap of about 1.0 eV, with 2 electrons between them for every 24 atoms, and less than 0.1 eV below a gap of about 0.6 eV, with 2 holes between them for every 24 atoms."]}}